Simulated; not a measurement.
{"formula": "NdCuS2", "space_group": "P2_1/c", "property": "point defect", "of": {"defect": "Mg on Nd's site"}, "method": {"name": "HSE06 supercell at one k-point, with the atoms held where r²SCAN left them after a search in PBEsol, and corrected for its size", "program": "VASP 6.6.1, with our DFT code for the band gap and the permittivities, and pydefect 0.10.1 for the correction"}, "notes": ["Charges from +1 to −1 were calculated, in a supercell of 48 atoms whose images lie 9.7 Å apart. There, at one mean-value k-point, away from Γ, VASP relaxed ten defect structures with PBEsol, and then, with r²SCAN, the best at each charge that the defect held. A relaxation stops, often at its first step in the second functional, once it is predicted to gain under 4 meV more in the first or 8 meV in the second, and that gain is counted. One that runs out of steps may have up to 50 meV left. The size correction (after Kumagai and Oba) uses a static permittivity of 16.0 to 19.3 by axis.", "This Mg has no valence electron left to give once the defect's charge is −1, so at +1 the further holes are on the host's atoms. Only the nearest neighbours are listed, so longer bonds may be left out.", "The remaining notes are on the crystal's structure and ground state.", "Nd is calculated as trivalent, with its 4f electrons held in the core, so their moment and levels are left out. Its PAW file is pslibrary's, regenerated with an added f projector that was set by agreement with VASP.", "r²SCAN puts Cu's and Ag's filled d levels too high, so such a compound's gap is typically 0.6 to 1.1 eV too narrow, and can close."], "caution": "The crystal's structure or ground state is in some doubt; see the notes after the results.", "structure": {"cell": {"a": 6.522, "b": 7.19, "c": 6.863, "beta": 97.74}, "sites": [["Nd", "4e", 0.191, 0.0514, 0.3013], ["Cu", "4e", 0.4232, 0.6594, 0.4465], ["S", "4e", 0.0861, 0.7256, 0.4983], ["S", "4e", 0.4128, 0.1154, 0.7239]], "relaxed_in": "r²SCAN", "starting_structure": "a measured one from the Crystallography Open Database"}, "values": {"host_band_gap_eV": 2.07, "stable_charges": [1, -1], "transition_levels": [{"charges": "+1/-1", "above_valence_band_eV": 0.19, "below_conduction_band_eV": 1.87}]}, "ground_state": {"method": "r²SCAN", "program": "our DFT code", "energy_above_hull_meV_per_atom": 0, "magnetic_order_without_4f_moments": "none"}, "notes_on_the_results": {"notes": ["VASP then ran HSE06 on two of the defect's structures and on the perfect cell, with the atoms held. Those are the states that were stable in r²SCAN or might become so, and the hybrid hasn't tested any other charge. The valence-band top is the perfect cell's highest level, moved by r²SCAN's step from its k-point to the true top, and the gap of 2.1 eV is HSE06's by our DFT code. The 4f electrons of Nd are held in the core, so any band edge, level or trapping that they would bring is left out.", "As the Fermi level rises through the gap, the defect's charge goes from +1 to −1. (+1/−1) lies 0.19 eV above the valence-band top and 1.87 eV below the conduction-band bottom. It takes more than one electron at once (negative U), and there the charge 0 lies 0.17 eV higher by a hydrogen-like estimate.", "Counting from the valence-band top, the study from r²SCAN's energies, in the same gap, has (+1/−1) at 0.17 eV.", "At a charge of −1, it has 6 S at 2.57 to 2.87 Å and 3 Cu at 3.28 to 3.33 Å, where Nd had 7 S at 2.83 to 3.10 Å and 3 Cu at 3.29 to 3.39 Å (of which 1 S is now 3.44 Å away), and lies 0.3 Å off the site. At a charge of +1, it has 5 S at 2.46 to 3.01 Å and 1 Cu at 3.38 Å, where Nd had 7 S at 2.83 to 3.10 Å and 3 Cu at 3.29 to 3.39 Å (of which 2 Cu are now 3.78 to 3.91 Å away and 2 S are now 3.30 to 3.56 Å away), and lies 0.7 Å off the site, and one S atom has moved 1.2 Å towards the defect's site, and two S have formed a bond of 2.15 Å.", "The remaining notes are on the crystal's structure and ground state.", "Learned potentials relaxed some other structures of this formula and put them higher, and DFT didn't calculate them, so one may still be lower."], "on_the_method": {"known_error": "Only two deep acceptors' levels were checked, which were 0.06 and 0.13 eV deeper than measured."}}, "run_times": {"this_property": ["Our DFT code, r²SCAN single point (16 atoms, 36 k-points): 8 s on 4 vCPUs (AMD EPYC 9R45).", "Our DFT code, HSE06 single point with band energies (16 atoms, 54 k-points, bands at 1 k-point): 3.1 min on 16 vCPUs (AMD EPYC).", "Our DFT code, r²SCAN single point with band energies (16 atoms, 60 k-points, bands at 4 k-points): 22 s on 4 vCPUs (AMD EPYC).", "Our DFT code, r²SCAN DFPT Γ-point phonons, permittivity and Born charges with their ground state (16 atoms, 90 k-points, 384-point k-mesh for the field's response in a reduced basis): 13 min on 16 vCPUs (AMD EPYC).", "pydefect, finite-size charge corrections, 11 runs: 2 to 4 s each on 4 vCPUs (AMD EPYC), summing to 31 s.", "Its runs, timed or not, include those on the perfect crystal, and the semilocal search for the defect's structures."]}}